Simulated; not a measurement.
{"formula": "ScWN3", "space_group": "R3c", "property": "point defect", "of": {"defect": "N on W's site"}, "method": {"name": "HSE06 supercell at one k-point, with the atoms held where r²SCAN left them after a search in PBEsol, and corrected for its size", "program": "VASP 6.6.1, with our DFT code for the band gap and the permittivities, and pydefect 0.10.1 for the correction"}, "notes": ["Charges from +3 to −1 were calculated, in a supercell of 80 atoms whose images lie 10.6 Å apart. There, at one mean-value k-point, away from Γ, VASP relaxed 15 defect structures with PBEsol, and then, with r²SCAN, the best at each charge that the defect held. A relaxation stops, often at its first step in the second functional, once it is predicted to gain under 4 meV more in the first or 8 meV in the second, and that gain is counted. One that runs out of steps may have up to 50 meV left. The size correction (after Kumagai and Oba) uses a static permittivity of 23 to 90 by axis.", "This N has no valence electron left to give once the defect's charge is −1, so at +3 the further holes are on the host's atoms. Only the nearest neighbours are listed, so longer bonds may be left out.", "The remaining notes are on the crystal's structure and ground state.", "The gap in r²SCAN is typically 20 to 30% too narrow, by our tests.", "With spin–orbit coupling a gap in r²SCAN is usually too narrow, so it needn't be nearer the real one than the gap without."], "caution": "Some of these results are doubtful; see the notes after them.", "values": {"host_band_gap_eV": 2.44, "stable_charges": null, "transition_levels": [{"charges": "+3/-1", "above_valence_band_eV": null, "below_conduction_band_eV": null}]}, "structure": {"cell": {"a": 5.318, "c": 14.16}, "sites": [["Sc", "6a", 0, 0, 0], ["W", "6a", 0, 0, 0.2207], ["N", "18b", 0.0545, 0.3402, 0.2782]], "relaxed_in": "r²SCAN", "starting_structure": "a calculated one from the Alexandria database"}, "ground_state": {"method": "r²SCAN", "program": "our DFT code", "energy_above_hull_meV_per_atom": 49, "magnetic_order": "none"}, "notes_on_the_results": {"notes": ["VASP then ran HSE06 on four of the defect's structures and on the perfect cell, with the atoms held. Those are the states that were stable in r²SCAN or might become so, and the hybrid hasn't tested any other charge. The valence-band top is the perfect cell's highest level, moved by r²SCAN's step from its k-point to the true top, and the gap of 2.4 eV is HSE06's by our DFT code. These values leave out spin–orbit coupling, which narrows the ground state's gap by 0.11 eV.", "The study in r²SCAN has these doubts. A separate search, for the crystal's doping limits, found this defect lower, with a formation energy at the valence-band top of 10.46 eV at a charge of −3. So which charges are stable isn't settled, nor is any level or energy that this undercuts. The hybrid ran only on its structures, so a level beside a charge of −3 isn't settled here either.", "As the Fermi level rises through the gap, the defect's charge seems to go from +3 to −1. (+3/−1) isn't settled: at a charge of +2, the search for a trapped electron found only one that has at most a quarter of its orbital on any one atom, and whose depth this method can't give. Such a carrier can still be a small polaron that one atom shares with its neighbours. By r²SCAN or r²SCAN+rVV10, with the self-interaction taken out, most that we examined had over two thirds of their orbital on seven atoms. Whatever that state's energy, the charges +3 and +1 cross 2.19 eV above the valence-band top and 0.25 eV below the conduction-band bottom. The charge of −1 may not be stable at all, since the state at a charge of +2 may lie lower.", "Counting from the valence-band top, the study from r²SCAN's energies, in the same gap, has (+3/−1) unsettled at 1.49 eV.", "At a charge of −1, it has 3 N at 1.36 Å, where W had 6 N at 1.87 to 2.24 Å (of which 3 N are now 3.07 Å away), and lies 0.9 Å off the site. At a charge of +3, it has 2 N at 1.24 to 1.33 Å, where W had 6 N at 1.87 to 2.24 Å (of which 4 N are now 2.28 to 3.14 Å away), and lies 1.3 Å off the site, and one N atom has moved 1.5 Å off its site, and two N have formed a bond of 1.13 Å.", "At a charge of +3, HSE06 leaves a force of 1.2 eV/Å, net of any in the perfect cell, on an atom, so that state might gain up to some tenths of an eV by relaxing.", "These further numbers aren't settled. By HSE06's own states, at +3, +1, 0 and −1, (+3/−1) lies 0.84 eV below the conduction-band bottom.", "HSE06 often makes so wide a gap too narrow, by a few tenths of an eV or, in the widest, by over 2 eV, so levels may lie further from one edge or both than is given, and one just inside the true gap may be missed."], "on_the_method": {"known_error": "This sort of defect wasn't checked systematically, but donors' levels deeper than 0.1 eV were 0.3 eV from measured ones on average, and anion vacancies' 0.5 eV."}}, "run_times": {"this_property": ["Our DFT code, r²SCAN single point (10 atoms, 108 k-points): 9 s on 4 vCPUs (AMD EPYC).", "Our DFT code, HSE06 single point with band energies (10 atoms, 108 k-points, bands at 4 k-points): 41 s on 16 vCPUs (AMD EPYC).", "Our DFT code, r²SCAN single point with band energies (10 atoms, 196 k-points, bands at 4 k-points): 10 s on 4 vCPUs (AMD EPYC).", "Our DFT code, r²SCAN DFPT Γ-point phonons, permittivity and Born charges with their ground state (10 atoms, 5×5×5 k-mesh, further k-points of its own for the field's response): 23 s on 16 vCPUs (AMD EPYC).", "pydefect, finite-size charge corrections, 25 runs: 2 to 8 s each on 4 vCPUs, summing to 72 s.", "Its runs, timed or not, include those on the perfect crystal, and the semilocal search for the defect's structures."]}}